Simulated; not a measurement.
{"formula": "In2ZrF6", "space_group": "C2/m", "property": "lattice thermal conductivity", "of": {"temperature_K": 300}, "method": {"name": "harmonic phonons by finite displacements in r²SCAN+rVV10", "program": "Our DFT code for the forces and phonopy 4.13 for the interpolation, with our own scripts for the force constants and sums", "known_error": "In our tests of r²SCAN, 11 of 136 crystals with a measured structure had an imaginary mode, and in 7 crystals whose lowest mode was at 20i to 73i cm⁻¹, VASP's lay within 9 cm⁻¹ of it."}, "notes": ["The remaining notes are on the crystal's structure and ground state.", "The gap of a halide in r²SCAN+rVV10 is typically 25 to 35% too narrow, by our tests."], "structure": {"cell": {"a": 6.785, "b": 7.546, "c": 6.791, "beta": 109.5}, "sites": [["In", "4i", 0.3603, 0, 0.6683], ["Zr", "2a", 0, 0, 0], ["F", "4i", 0.3088, 0, 0.0281], ["F", "8j", 0.0492, 0.1864, 0.2216]], "relaxed_in": "r²SCAN+rVV10", "starting_structure": "a calculated one from the Alexandria database"}, "values": {"conductivity_W_per_m_K": null}, "ground_state": {"method": "r²SCAN+rVV10", "program": "our DFT code", "energy_above_hull_meV_per_atom": 68, "magnetic_order": "none"}, "notes_on_the_results": {"notes": ["No conductivity was calculated, since the Boltzmann equation needs every phonon to be real.", "There are imaginary modes at 2 of the 6 wavevectors that were calculated. The lowest calculated mode is 21i cm⁻¹ at Γ. It has 100% of its kinetic energy on F. F moves furthest. So the crystal would probably distort at 0 K, unless zero-point motion prevents it. Heat can make such a structure stable, which harmonic phonons can't show. The interpolation between the waves goes down to 45i cm⁻¹, which may be its own error."]}, "run_times": {"this_property": ["Our DFT code, r²SCAN+rVV10 single point, 19 runs (9 atoms, 128 k-points): 14 to 24 s each on 4 vCPUs (AMD EPYC), summing to 6.8 min.", "Our DFT code, r²SCAN+rVV10 single point, 57 runs (18 atoms): from 8 s to 19 s (both of those: 64 k-points) on 16 vCPUs (AMD EPYC), summing to 11 min.", "Our DFT code, r²SCAN DFPT permittivity and Born charges with their ground state (9 atoms, 63 k-points, further k-points of its own for the field's response): 14 s on 16 vCPUs (AMD EPYC).", "phonopy, phonon spectrum and thermal properties from given force constants (9 atoms): 3 s on 4 vCPUs (AMD EPYC).", "phonopy, phonon density of states from given force constants (9 atoms): 2 s on 4 vCPUs (AMD EPYC).", "Together these used 3.5 vCPU-hours."]}}